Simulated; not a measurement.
{"film": "amorphous SiO₂", "guest": "In", "charge": "+1", "method": "Plane-wave PAW DFT in our DFT code, at Γ, in fixed periodic cells with one added atom of the guest. Many starts were proposed by a learned potential, and r²SCAN found every structure here, with a cutoff of 330 eV, coarse grids and a held total spin. Energies are single points at those structures, with a free spin and the program's search for lower electronic states, in r²SCAN, r²SCAN+rVV10 and PBEsol at 570 eV, and in HSE06 and DD-PBE0 at 510 eV. (The cutoffs are smooth, and the program's warnings quote their upper ends, 10% higher.) Another method may prefer another site, spin or path than r²SCAN's. DD-PBE0 is PBE0 with 1/ε∞ of exact exchange, here 0.47. A full shell with a wide gap was tested for a magnetic state only in r²SCAN. There is no spin–orbit coupling, and no thermal or zero-point term. A cell's highest filled and lowest empty Kohn–Sham levels are given where they lie at the guest, shifted for its images, which can put them outside the gap.", "cells": "The film is modelled by 6 periodic cells, with no surface, which were chosen from 12 for a low energy, a wide gap and few dangling bonds. First the learned potential PET-MAD-S 1.6 quenched them from the melt at a median rate of about 80 K/ps, with springs to keep hot anions from pairing. r²SCAN, in an earlier build of our DFT code, then aged each by keeping whichever of over 100 local disturbances lowered it, and r²SCAN+rVV10 relaxed it to zero stress. This record uses 4 of them.", "check_against_measurements": "This missed its check. In SiO₂, r²SCAN's barriers of Na⁺ and Cu⁺ are 32% and 19% under those from transit times in thermal oxide: 0.66 eV (Stagg, Appl. Phys. Lett., 1977) and 0.93 ± 0.2 eV (Shacham-Diamand et al., J. Electrochem. Soc., 1993, where the charge is our assumption). Ag⁺'s and Cs⁺'s are 56% and 35% under measurements that may include an ion's injection or its release from a trap.", "known_errors": "Cells' barriers scatter by a median 21% of their mean. A missed chain leaves a barrier too high, and a missed site too low. Searched twice as hard from another seed, 11 barriers under 2.8 eV moved by a mean of 7% (37% at worst). Higher ones are usually too high: 11 moved by a mean of 12% (39% at worst), mostly downwards. The RPA, at r²SCAN's structures, differed from 113 full shells' barriers by a mean of 4%, and VASP's r²SCAN from 14 barriers by 1%. In cells four times as large, 9 barriers at charge +1 moved by a mean of 1.4%, and 3 other saddles weren't found again. Real films have rarer and deeper traps, and other defects, than a few small cells do.", "film_alone": {"atoms_in_a_cell": {"O": 72, "Si": 36}, "density_g_per_cm3": 2.24, "r²SCAN_permittivity_at_Γ_as_a_median_of_three_cells": {"static": 3.82, "optical": 2.14}, "gap_at_Γ_eV": {"r²SCAN": 6.39, "r²SCAN+rVV10": 6.27, "PBEsol": 5.66, "HSE06": 7.5, "DD-PBE0": 10.58}}, "definitions": "A cell's barrier is the highest top on the lowest chain of hops found that takes the guest from its lowest site to a site at least 10 Å away, and counts from the lowest site. The search, in r²SCAN, pulled the guest from the low sites in many directions, ran elastic bands between some of them, converged the saddles that mattered, and relaxed to both sides of each. The other methods were run only at the first site and r²SCAN's one or two highest tops, so they can miss their own highest. It's that atom's own barrier, with no field and no other defect. The charge is the whole cell's, and the barrier has no correction for its images. The film's strain energy is that of its atoms as they stand, with the guest taken away, over the untouched film. Its lasting change compares the last site with the first, each emptied and relaxed. Two of the film's atoms count as bonded up to 0.33 Å over their covalent radii's sum, unless both are Si, Ge, B or P and they share two or more N, O or C neighbours. A bond is listed as broken or made only if their distance also changes by over 0.5 Å, and a metal's contacts with metals, Si or Ge aren't listed.", "this_charge's_mean_energy_over_the_stablest_at_mid-gap_eV": {"r²SCAN": 0.0, "HSE06": 0.0}, "mean_barrier_eV": {"r²SCAN": 0.85, "r²SCAN+rVV10": 0.86, "PBEsol": 0.76, "HSE06": 0.84, "DD-PBE0": 0.81}, "methods_spread_percent_of_r²SCAN's": 12, "methods_agree_on_the_cells'_order": true, "rates": {"about": "log₁₀ of the rate a second of such a move, from each method's mean barrier, with an assumed prefactor of 10¹³ a second, no field, and the film and the charge unchanged. An error of 0.2 eV is 1.5 powers of ten at 400 °C.", "100 °C": {"r²SCAN": 1.5, "r²SCAN+rVV10": 1.4, "PBEsol": 2.7, "HSE06": 1.7, "DD-PBE0": 2.1, "r²SCAN's_slowest_and_fastest_cells": [-3.4, 9.2]}, "400 °C": {"r²SCAN": 6.6, "r²SCAN+rVV10": 6.6, "PBEsol": 7.3, "HSE06": 6.7, "DD-PBE0": 6.9, "r²SCAN's_slowest_and_fastest_cells": [3.9, 10.9]}}, "by_cell": {"cell 1": {"search": "184 pulls and 4 bands met 16 sites and 6 converged saddles, in 4,046 force calls, of which the last 3,607 gained little or nothing.", "barrier_eV": {"r²SCAN": 0.92, "r²SCAN+rVV10": 0.89, "PBEsol": 0.82, "HSE06": 0.99, "DD-PBE0": 0.89}, "r²SCAN": {"lowest_site": {"film's_bonds_changed": "none", "neighbours_Å": "none (the nearest is O at 2.79)", "guest's_Bader_charge_e": 0.93, "cell's_moment_μB": 0, "lowest_empty_level": {"over_the_film's_valence_edge_eV": 4.63, "share_on_the_guest": 0.64}, "film's_strain_energy_eV": 0.25, "atoms_within_3.6_Å_of_the_guest_xyz": "O -2.16 -1.75 0.16; O -1.85 -0.46 -2.07; O -1.80 1.36 1.90; O 2.70 -1.84 -0.11; O 3.21 0.56 0.63; O 0.67 1.57 3.02; Si -2.79 -1.58 -1.33; Si -0.65 2.35 2.50; O -0.18 3.33 1.27"}, "highest_top": {"distance_from_the_lowest_site_Å": 8.1, "film's_bonds_changed_since_then": "none", "neighbours_Å": "O 2.48", "guest's_Bader_charge_e": 0.91, "cell's_moment_μB": 0, "highest_filled_level": {"over_the_film's_valence_edge_eV": -0.05, "share_on_the_guest": 0.57}, "lowest_empty_level": {"over_the_film's_valence_edge_eV": 4.62, "share_on_the_guest": 0.63}, "film's_strain_energy_eV": 0.56, "atoms_within_3.6_Å_of_the_guest_xyz": "O -0.96 0.42 2.24; O 1.87 -0.39 -1.92; O -2.84 -0.17 0.69; O -0.18 -2.10 -2.04; O 0.74 2.40 1.62; O -2.41 -0.13 -1.79; Si 0.65 -0.94 -2.83; Si 0.13 1.46 2.83; O -0.34 0.25 -3.26; Si -2.43 -0.29 2.24; O 1.29 0.44 3.28; Si -1.83 0.85 -2.96"}, "hops": [{"top_eV": 0.49, "neighbours_at_the_top_Å": "O 2.52", "next_site_eV": 0.02, "neighbours_there_Å": "O 2.66", "guest_moves_Å": 7.1, "film's_largest_move_Å": 0.1, "lesser_sites_passed": 2}, {"top_eV": 0.92, "neighbours_at_the_top_Å": "O 2.48", "next_site_eV": 0.02, "neighbours_there_Å": "none (the nearest is O at 2.78)", "guest_moves_Å": 5.4, "film's_largest_move_Å": 0.1}], "film's_bonds_changed_at_the_end": "none", "lasting_change_in_the_film_eV": 0.0}}, "cell 2": {"search": "204 pulls and 6 bands met 14 sites and 5 converged saddles, in 4,096 force calls, of which the last 3,567 gained little or nothing.", "barrier_eV": {"r²SCAN": 1.21, "r²SCAN+rVV10": 1.21, "PBEsol": 1.08, "HSE06": 1.2, "DD-PBE0": 1.14}, "r²SCAN": {"lowest_site": {"film's_bonds_changed": "none", "neighbours_Å": "none (the nearest is O at 2.78)", "guest's_Bader_charge_e": 0.92, "cell's_moment_μB": 0, "highest_filled_level": {"over_the_film's_valence_edge_eV": -0.32, "share_on_the_guest": 0.57}, "lowest_empty_level": {"over_the_film's_valence_edge_eV": 5.13, "share_on_the_guest": 0.51}, "film's_strain_energy_eV": 0.24, "atoms_within_3.6_Å_of_the_guest_xyz": "O -2.11 -1.64 0.75; O 1.64 -1.59 -1.74; O 1.21 2.57 -0.80; O 2.17 -0.06 2.07; O -0.81 -1.68 -2.45; O -2.87 1.12 -0.59; O -1.41 0.82 -2.78; O 1.79 -2.49 1.63; O -2.24 0.38 2.64; Si -2.28 1.89 -1.92; Si 2.94 -1.37 1.49"}, "highest_top": {"distance_from_the_lowest_site_Å": 5.8, "film's_bonds_changed_since_then": "none", "neighbours_Å": "O 2.46, O 2.50, O 2.55", "guest's_Bader_charge_e": 0.9, "cell's_moment_μB": 0, "highest_filled_level": {"over_the_film's_valence_edge_eV": 0.34, "share_on_the_guest": 0.58}, "lowest_empty_level": {"over_the_film's_valence_edge_eV": 4.61, "share_on_the_guest": 0.64}, "film's_strain_energy_eV": 0.71, "atoms_within_3.6_Å_of_the_guest_xyz": "O 0.78 -2.33 0.13; O 2.47 -0.42 0.09; O -2.40 0.86 -0.03; O -0.73 2.67 0.95; Si -1.81 2.37 -0.21; O -0.97 2.44 -1.61; Si 2.40 -2.06 -0.07; O 2.50 2.14 -0.75; O -1.64 -2.85 -0.89; Si 3.29 0.99 0.09; Si -0.36 -3.48 -0.11"}, "hops": [{"top_eV": 0.22, "neighbours_at_the_top_Å": "O 2.55, O 2.68", "next_site_eV": 0.02, "neighbours_there_Å": "O 2.64", "guest_moves_Å": 5.5, "film's_largest_move_Å": 0.1, "lesser_sites_passed": 2}, {"top_eV": 1.21, "neighbours_at_the_top_Å": "O 2.46, O 2.50, O 2.55", "next_site_eV": 0.2, "neighbours_there_Å": "O 2.56", "guest_moves_Å": 5.1, "film's_largest_move_Å": 0.2}, {"top_eV": 0.48, "neighbours_at_the_top_Å": "O 2.57", "next_site_eV": 0.15, "neighbours_there_Å": "none (the nearest is O at 2.71)", "guest_moves_Å": 5.1, "film's_largest_move_Å": 0.3, "lesser_sites_passed": 1}], "film's_bonds_changed_at_the_end": "none", "lasting_change_in_the_film_eV": 0.0}}, "cell 3": {"search": "118 pulls and 4 bands met 16 sites and 5 converged saddles, in 2,605 force calls, until nothing was left to try.", "barrier_eV": {"r²SCAN": 0.99, "r²SCAN+rVV10": 1.0, "PBEsol": 0.86, "HSE06": 0.99, "DD-PBE0": 0.99}, "r²SCAN": {"lowest_site": {"film's_bonds_changed": "none", "neighbours_Å": "none (the nearest is O at 2.81)", "guest's_Bader_charge_e": 0.92, "cell's_moment_μB": 0, "highest_filled_level": {"over_the_film's_valence_edge_eV": -0.56, "share_on_the_guest": 0.57}, "lowest_empty_level": {"over_the_film's_valence_edge_eV": 4.98, "share_on_the_guest": 0.54}, "film's_strain_energy_eV": 0.25, "atoms_within_3.6_Å_of_the_guest_xyz": "O 0.16 -2.02 -1.95; O 2.08 -1.97 0.44; O -2.09 -1.90 -0.65; O -1.26 -1.15 2.56; O -1.41 0.94 -2.70; O -2.07 1.27 2.15; O -1.22 3.04 0.25; O -0.14 -3.14 1.43; Si -1.37 -2.61 -1.91"}, "highest_top": {"distance_from_the_lowest_site_Å": 9.6, "film's_bonds_changed_since_then": "none", "neighbours_Å": "O 2.49", "guest's_Bader_charge_e": 0.9, "cell's_moment_μB": 0, "highest_filled_level": {"over_the_film's_valence_edge_eV": 0.09, "share_on_the_guest": 0.59}, "lowest_empty_level": {"over_the_film's_valence_edge_eV": 4.63, "share_on_the_guest": 0.64}, "film's_strain_energy_eV": 0.6, "atoms_within_3.6_Å_of_the_guest_xyz": "O 1.99 -1.23 0.84; O -2.09 0.39 -1.68; O 1.45 1.02 2.12; O -1.05 2.54 -0.48; O 1.11 -2.46 -1.33; Si -2.43 1.71 -0.81; Si 2.50 -0.25 2.05; O -1.23 -1.95 -2.30; O -3.06 1.18 0.60; Si 2.00 -2.69 0.03; O -1.02 1.04 3.09; Si -2.58 -1.14 -2.02"}, "hops": [{"top_eV": 0.19, "neighbours_at_the_top_Å": "none (the nearest is O at 2.70)", "next_site_eV": 0.06, "neighbours_there_Å": "none (the nearest is O at 2.76)", "guest_moves_Å": 3.4, "film's_largest_move_Å": 0.1}, {"top_eV": 0.2, "neighbours_at_the_top_Å": "O 2.67", "next_site_eV": 0.1, "neighbours_there_Å": "none (the nearest is O at 2.73)", "guest_moves_Å": 3.3, "film's_largest_move_Å": 0.1}, {"top_eV": 0.99, "neighbours_at_the_top_Å": "O 2.49", "next_site_eV": 0.03, "neighbours_there_Å": "none (the nearest is O at 2.87)", "guest_moves_Å": 6.1, "film's_largest_move_Å": 0.2, "lesser_sites_passed": 1}], "film's_bonds_changed_at_the_end": "none", "lasting_change_in_the_film_eV": 0.0}}, "cell 4": {"search": "171 pulls and 6 bands met 20 sites and 5 converged saddles, in 3,487 force calls, until nothing was left to try.", "barrier_eV": {"r²SCAN": 0.28, "r²SCAN+rVV10": 0.33, "PBEsol": 0.29, "HSE06": 0.19, "DD-PBE0": 0.21}, "r²SCAN": {"lowest_site": {"film's_bonds_changed": "none", "neighbours_Å": "O 2.67", "guest's_Bader_charge_e": 0.92, "cell's_moment_μB": 0, "highest_filled_level": {"over_the_film's_valence_edge_eV": -0.62, "share_on_the_guest": 0.54}, "lowest_empty_level": {"over_the_film's_valence_edge_eV": 4.77, "share_on_the_guest": 0.61}, "film's_strain_energy_eV": 0.26, "atoms_within_3.6_Å_of_the_guest_xyz": "O -1.35 1.79 1.46; O -2.31 1.35 -0.81; O -0.59 -1.95 2.24; O 2.25 1.32 1.55; O 2.25 -2.37 -0.66; Si -2.52 2.32 0.47"}, "highest_top": {"distance_from_the_lowest_site_Å": 8.4, "film's_bonds_changed_since_then": "none", "neighbours_Å": "O 2.65", "guest's_Bader_charge_e": 0.92, "cell's_moment_μB": 0, "lowest_empty_level": {"over_the_film's_valence_edge_eV": 4.14, "share_on_the_guest": 0.73}, "film's_strain_energy_eV": 0.28, "atoms_within_3.6_Å_of_the_guest_xyz": "O 0.47 -2.07 -1.59; O -1.06 -0.34 -2.66; O -1.79 1.98 -1.79; O -3.14 -0.20 -1.22; Si -2.36 0.58 -2.37; Si -0.31 -1.71 -3.03"}, "hops": [{"top_eV": 0.23, "neighbours_at_the_top_Å": "O 2.56", "next_site_eV": 0.05, "neighbours_there_Å": "none (the nearest is O at 2.82)", "guest_moves_Å": 4.7, "film's_largest_move_Å": 0.1}, {"top_eV": 0.28, "neighbours_at_the_top_Å": "O 2.65", "next_site_eV": 0.1, "neighbours_there_Å": "O 2.66", "guest_moves_Å": 7.3, "film's_largest_move_Å": 0.1, "lesser_sites_passed": 3}], "film's_bonds_changed_at_the_end": "none", "lasting_change_in_the_film_eV": 0.0}}}, "run_times": ["further relaxations at one charge, in r²SCAN at the searches' cutoff, in our DFT code, 4 runs (109 atoms): 723 to 901 s each on 8 vCPUs (AMD EPYC).", "a stretch of the search for hops, in r²SCAN at the searches' cutoff, in our DFT code, 6 runs (109 atoms): 1,425 to 7,280 s each on 8 vCPUs (AMD EPYC).", "single points in r²SCAN, with the search for lower states, in our DFT code, 8 runs (108 to 109 atoms): 96 to 337 s each on 8 vCPUs (AMD EPYC, Intel Xeon).", "single points in r²SCAN, then r²SCAN+rVV10, then PBEsol, with the search for lower states, in our DFT code, 9 runs (109 atoms): 75 to 141 s each on 8 vCPUs (AMD EPYC).", "single points in HSE06, then DD-PBE0, with the search for lower states, in our DFT code, 9 runs (109 atoms): 13 to 25 s each on one H200.", "relaxations of the film with the guest taken out, in r²SCAN at the searches' cutoff, in our DFT code, 4 runs (108 atoms): 101 to 160 s each on 4 vCPUs (AMD EPYC, Intel Xeon)."]}